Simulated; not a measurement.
{"film": "amorphous In–Ga–Zn oxide (In:Ga:Zn = 3:1:2)", "defect": "one H in an oxygen vacancy", "series": "Single H atoms in oxygen vacancies in amorphous In–Ga–Zn oxide (In:Ga:Zn = 3:1:2), from site to site", "method": "Plane-wave PAW DFT in our DFT code, at the one k-point (¼, ¼, ¼) and at the film's own fixed lattice. r²SCAN found the structures, with the middle of a smooth cutoff at 330 eV in the searches and then at 540 eV. HSE06, DD-PBE0 and HISS are single points at those structures, at 510 eV. DD-PBE0 has 1/ε∞ = 0.26 of exact exchange, by the film's calculated ε∞, and HISS is a double range-separated hybrid. An even number of electrons was relaxed without spin, and then tested for a lower magnetic state in r²SCAN, but in the hybrids only at saddles with a narrow gap. \"HSE06, relaxed\" is no single point, but has each structure converged again in HSE06. At each charge DFT relaxed starting structures about the site, and for a full shell that stayed there a learned potential proposed more. The lowest form at the site was taken, which needn't be the lowest in the cell. Where hops were searched, it then settled, step by step, into any lower minimum that it reaches with its electrons kept, either over less than 0.2 eV or, if that minimum is no hop away, by a way no higher than its lowest hop. Values are for the settled form unless they say otherwise. Only forms with the H on metal were searched, and a hydroxyl beside trapped electrons may lie lower. Further electrons count as the defect's if a metal within 4.2 Å of the H has a good share of them, so their trap may be a new bond beside it. Some starts at −1 moved metals or an O by 1 to 3 Å to make room for one, and how fast such a form arises is unknown. The learned potential followed up only the first round of those starts, and only where that gave a new or lower form. A formation energy has the Fermi level at the conduction edge, counts O from ½O₂ and H from ½H₂ at rest, and has Kumagai and Oba's correction for a charge's images. A level (q/q′) is the Fermi level at which those charges tie. Levels are counted from the same method's conduction edge in the perfect cell, with its atoms at rest, so a negative one is in the gap and a positive one in the band. That edge is at Γ, from a 2×2×2 mesh. Electrons that spread over more than a quarter of the atoms are the band's, and give no value. Atoms' shares and charges, lengths and harmonic wavenumbers are r²SCAN's. A free energy adds the ideal gas and three modes for each atom that comes or goes, and no other change in the film's vibrations or edges. To see whether the glass itself had relaxed, each full shell's form was undone, with any missing O put back in the best of up to 25 holes. A form one hop away wasn't, and may include such a gain. It's the end of one of the lowest few hops, and others may end lower. In, Ga and Zn count as bonded to O within 2.65, 2.35 and 2.5 Å, and to H within 2.45, 2.2 and 2.25. A bond to O is broken or made if it passes that by 0.15 Å on both sides. Coordinates are in Å from the O, the vacant site, the H or the middle of two H.", "film's_making": "The film is modelled by 7 cubic, periodic and stoichiometric cells of 168 atoms, with no surface and no hydrogen of their own. A learned potential cooled each from a melt, at 10 K/ps from 1,900 to 700 K, at no pressure. 1 more of this film's cells was dropped for beginning to crystallise. r²SCAN relaxed the cells to zero pressure, though a cube keeps a shear stress of about 1 GPa, and aged them: it put a vacancy (neutral, and +2) or a proton at each O, or a hydride beside each metal atom, relaxed, undid that and relaxed again, and kept any form that was over 0.04 eV lower with no O–O or metal–metal bond. A wider search can still find lower ones. A sputtered or ALD film isn't made so, and its structure may differ.", "known_errors": "At 34 sites r²SCAN's search was repeated with twice the effort and another seed. Of their 60 forms, 49 kept their energy within 0.05 eV. Seven came out lower, by up to 0.4 eV (about 30% of r²SCAN's gap), and four higher, by up to 0.75. Forms in five compositions were relaxed again in cells eight times as large, in r²SCAN at the lower cutoff and with no new search. Some bare vacancies then gave their electrons to the band, and fell by 0.4 to 1.5 eV (30% of r²SCAN's gap or more), so the small cell can hold forms that a film wouldn't. They were all three neutral ones whose filled level lay within 0.3 eV of the conduction edge, three of 13 from there to 0.7, and seven of nine at +1 within 0.6, but none of 13 deeper forms. With electrons kept at the defect, 39 levels moved by 0.05 eV (root mean square; 4% of that gap), and 81 formation energies by 0.06, but 20 others, in which more than five atoms move over 0.5 Å, by 0.18 (15%). At the same structures, 16 r²SCAN levels differed in VASP by 0.04 eV, and 40 formation energies by 0.07 (root mean squares; 3 and 5% of the gap). From each method's conduction edge, 29 levels lay on average 0.57 eV higher in r²SCAN than in the RPA with G₀W₀'s edge, and 0.40 higher in HSE06 (19 and 14% of G₀W₀'s gap). DD-PBE0's and HISS's differed from the RPA's by 2 and 5% of it (root mean squares), though their gaps are 17% wider. Those tests were made before starts that rearrange the film were added at −1. With about twice the starts, that form's energy then stayed within 0.05 eV at 11 of 16 sites, fell at two, by up to 0.7 eV (about half of r²SCAN's gap), and rose at three, by up to 0.5. In cells eight times as large, 20 forms with two electrons trapped beside one H were relaxed again too. Five of the nine whose filled level lay over r²SCAN's conduction edge or within 0.3 eV of it gave them to the band, but none of 11 deeper ones. With their electrons kept, their levels moved by 0.05 eV (root mean square; 3% of r²SCAN's gap). ", "lab_check": "We found no measured thermodynamic level or formation energy of this defect in an amorphous film, so those and their trends with composition are unchecked. In crystalline ZnO, r²SCAN makes H on an O site a shallow donor, as is observed. Five of hydrogen's harmonic wavenumbers in crystalline ZnO and In₂O₃ were 5.3% from measured ones in r²SCAN (root mean square, with the stretches' anharmonicity taken out), which just misses our bar of 5%. This defect's two were 8% low and 5% high. HSE06's gap of amorphous InGaZnO₄ is 21% under measured ones, and DD-PBE0's and HISS's are 8 to 9% over.", "cell": {"atoms": "In36 Ga12 Zn24 O96", "side_Å": 12.93, "film's_density_g/cm³": 6.19}, "site": "cell 4, site 103 (In3Zn), an O that was chosen at random, apart from its cell's others", "that_O_in_the_perfect_film": {"its_metals_(and_how_many_O_each_has)": "Zn at 2.02 Å (4 O), In at 2.14 Å (6 O), In at 2.22 Å (6 O), In at 2.26 Å (6 O)", "Bader_charge_e": -1.3, "electron's_potential_energy_over_the_mean_at_O_eV": 0.55, "atoms_within_3.5_Å_xyz": "O 0.00 0.00 0.00; Zn 0.04 -1.97 -0.45; In -0.95 1.46 -1.24; In -1.67 -0.07 1.46; In 2.10 -0.21 0.80; O -1.66 -2.04 0.70; O 1.94 -1.92 -0.45; O -2.63 1.33 0.14; O 0.16 2.96 -0.22; O -0.57 0.92 2.86; O 2.78 1.00 -1.08; O 2.03 1.73 1.70; O -2.09 -0.18 -2.42; O 1.45 -1.23 2.60; O 0.21 1.77 -2.94"}, "cell's_gap_eV": {"r²SCAN": 1.07, "HSE06": 2.15, "DD-PBE0": 2.94, "HISS": 3.04, "HSE06, relaxed": 2.22}, "calculated_static_permittivity_in_the_correction": 13.9, "charges": [{"charge": "+1", "starting_structures": "28", "hydrogen_is": "H on metal", "hydrogen": [{"nearest_O_Å": 2.626, "its_metals": "Zn at 1.91 Å (3 O), In at 1.94 Å (5 O)", "Bader_charge_e": -0.5}], "from_the_chosen_site_Å": 0.4, "film's_change": {"furthest_move": "In by 0.28 Å"}, "atoms_within_3.5_Å_xyz": "H 0.00 0.00 0.00; Zn 0.13 -1.91 -0.07; In -0.91 1.47 -0.88; O -1.52 -1.87 1.05; O 1.99 -1.76 -0.13; In -1.81 -0.01 1.96; In 2.45 -0.27 1.25; O -2.05 -0.19 -2.06; O 0.24 2.92 0.20; O -2.56 1.33 0.54; O 2.87 1.00 -0.68; O 0.29 1.79 -2.54; O -0.40 0.89 3.06; Zn -0.68 -1.34 -2.94; O -0.90 -2.86 -1.45; O 2.15 1.68 2.07", "H's_wavenumbers_cm⁻¹": [1246, 762, 617], "formation_energy_eV": {"r²SCAN": 2.66, "HSE06": 2.59, "DD-PBE0": 2.94, "HISS": 3.16, "HSE06, relaxed": 2.65}, "of_which_the_images'_correction_in_r²SCAN_eV": 0.1, "to_add_for_a_free_energy_eV": {"for its H, against 0.05 bar of H₂": {"100 °C": 0.28, "250 °C": 0.4}, "note": "Those two gases can't be in equilibrium together. In H₂, water sets a far lower potential for O, which wasn't calculated."}}, {"charge": "0", "starting_structures": "5, of which 5 gave electrons to the conduction band", "no_form": "r²SCAN found none here, and the hybrids weren't tried."}, {"charge": "−1", "starting_structures": "118, of which 89 gave electrons to the conduction band and 1 trapped their charge elsewhere in the film", "hydrogen_is": "H on metal", "hydrogen": [{"nearest_O_Å": 2.645, "its_metals": "In at 1.86 Å (5 O)", "Bader_charge_e": -0.5}], "trapped_electrons": {"of_the_highest_filled_level": "In with 4 O has 21% (and gains 0.74 e), In with 4 O has 11% (and gains 0.34 e), Zn with 4 O has 6% (and gains 0.11 e)", "closest_of_those_metals": "In–Zn at 2.99 Å, against 3.15 in the perfect film"}, "from_the_chosen_site_Å": 0.39, "film's_change": {"furthest_move": "O by 2.36 Å", "move_over_0.5_Å": "4 O and 2 Zn", "bonds_broken": "3 In–O and 2 Zn–O", "bonds_made": "3 In–O and 1 Zn–O"}, "atoms_within_3.5_Å_xyz": "H 0.00 0.00 0.00; In -0.94 1.36 -0.86; Zn 0.46 -2.46 -0.36; In -1.94 -0.41 1.66; In 2.32 -0.36 1.20; O 2.08 -1.56 -0.47; O 0.19 2.87 0.15; O -2.63 1.29 0.50; O -0.58 0.64 2.87; O -2.17 -0.21 -2.09; O 0.20 1.66 -2.58; O 2.85 1.02 -0.73; O 2.06 1.57 2.05; O -0.99 -2.75 -1.65; Zn -0.79 -1.31 -3.04", "H's_wavenumbers_cm⁻¹": [1297, 634, 576], "trapped_electrons'_Kohn–Sham_level_eV": {"r²SCAN": -0.21, "HSE06": -0.78, "DD-PBE0": -1.5, "HISS": -1.29, "HSE06, relaxed": -0.81}, "formation_energy_eV": {"r²SCAN": 5.41, "HSE06": 5.0, "DD-PBE0": 4.68, "HISS": 5.04, "HSE06, relaxed": 4.95}, "of_which_the_images'_correction_in_r²SCAN_eV": 0.06, "to_add_for_a_free_energy_eV": {"note": "Those two gases can't be in equilibrium together. In H₂, water sets a far lower potential for O, which wasn't calculated."}}], "level_(+1/−1)_from_the_conduction_edge_eV": {"r²SCAN": 1.38, "HSE06": 1.2, "DD-PBE0": 0.87, "HISS": 0.94, "HSE06, relaxed": 1.15}, "stable_charge_at_the_conduction_edge,_before_any_hop": {"r²SCAN": "+1", "HSE06": "+1", "DD-PBE0": "+1", "HISS": "+1", "HSE06, relaxed": "+1"}, "those_methods_agree_on_it": true, "formation_energy_of_this_site's_vacancy_with_no_H,_before_any_settling_elsewhere,_by_charge_eV": {"+2": {"r²SCAN": 2.34, "HSE06": 2.43, "DD-PBE0": 3.14, "HISS": 3.54, "HSE06, relaxed": 2.51}}, "energy_of_filling_it_from_H₂,_for_each_H,_with_electrons_at_the_conduction_edge_eV": {"from charge +2 to +1": {"r²SCAN": 0.32, "HSE06": 0.16, "DD-PBE0": -0.2, "HISS": -0.37, "HSE06, relaxed": 0.14}}, "notes": ["At charge −1, in r²SCAN, the highest filled level lies over the conduction edge or within 0.3 eV of it, so in a larger cell the band may take its electrons.", "At charge −1, the film doesn't go back once the defect is undone, but in r²SCAN stays 0.74 eV over where it began."], "note_on_the_runs": "A run of rough relaxations has up to four, with the time of all and the steps of the longest.", "run_times": ["rough r²SCAN relaxations of a search, in our DFT code, 14 runs (168 atoms): 65 to 451 s each on 8 vCPUs (AMD EPYC).", "relaxations with a learned potential, and not DFT, 2 runs (168 atoms): 6 to 9 s each on one shared H100.", "rough r²SCAN relaxations of a search, in our DFT code, 54 runs (168 atoms): 93 to 3,156 s each on 4 vCPUs (AMD EPYC, AMD EPYC 9755, Intel Xeon).", "r²SCAN relaxation and single point, in our DFT code, 5 runs (168 atoms): 238 to 1,216 s each on 8 vCPUs (AMD EPYC, AMD EPYC 9755, Intel Xeon).", "single points in HSE06, DD-PBE0, HISS, with the search for lower states, in our DFT code, 2 runs (168 atoms): 42 to 55 s each on one H100.", "HSE06 relaxation and single point, in our DFT code, 2 runs (168 atoms): 24 to 26 s each on one H100.", "single points in HSE06, DD-PBE0, HISS, with the search for lower states, in our DFT code, 2 runs (168 atoms): 45 to 54 s each on one H200.", "HSE06 relaxation and single point, in our DFT code, 2 runs (168 atoms): 21 to 28 s each on one H200.", "r²SCAN force constants by finite differences, in our DFT code, 3 runs (168 atoms): 203 to 284 s each on 8 vCPUs (AMD EPYC, AMD EPYC 9755).", "the molecule O₂ in each method, in our DFT code (2 atoms): 46 s on one H200.", "the molecule H₂ in each method, in our DFT code (2 atoms): 46 s on one H200.", "single points in r²SCAN, HSE06, DD-PBE0, HISS, with the search for lower states, in our DFT code (168 atoms): 129 s on one H200.", "single points in HSE06, with the search for lower states, in our DFT code (168 atoms): 40 s on one H200."]}